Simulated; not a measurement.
{"formula": "MgIrNbO6", "space_group": "P4_2nm", "property": "refractive index and optical absorption", "method": {"name": "r²SCAN by independent particles, moved to HSE06's gap, without excitons, local fields, phonons or spin–orbit coupling", "program": "dft", "known_error": "We have no test on magnets, and in our tests on 54 other crystals with direct gaps over 1.2 eV, it missed the refractive index measured below the gap by 3% on average."}, "notes": ["Spin–orbit coupling, which is left out, may change the gap and this spectrum.", "The onsets share the error of HSE06's gap. In our one test on a magnet of a 4d or 5d metal HSE06's gap was about 2 eV wider than the measured one, and in 44 magnetic insulators of 3d metals it missed by 0.7 eV on average.", "The remaining notes are on the crystal's structure and ground state.", "The magnetic orders were compared without spin–orbit coupling, which is strong on Ir, and can change which is lowest.", "r²SCAN can choose the wrong magnetic order, or give one to a crystal that really has none."], "caution": "Some of these results are doubtful; see the notes after them.", "values": {"refractive_index_at_long_wavelengths": 2.77, "electronic_permittivity": 7.65, "refractive_index_at_589_nm": 3.79, "birefringence_at_long_wavelengths": 0.042, "birefringence_at_589_nm": 0.002, "abbe_number": null, "onset_of_direct_absorption_at_1_per_μm_eV": 1.57, "onset_above_band_gap_eV": 0.0, "onset_of_direct_absorption_at_10_per_μm_eV": 1.6, "direct_absorption_at_589_nm_per_μm": 20, "efficiency_of_an_ideal_solar_cell_0.5_μm_thick_by_direct_absorption_percent": 30.8}, "structure": {"cell": {"a": 4.646, "c": 9.26}, "sites": [["Mg", "2a", 0, 0, 0], ["Ir", "2a", 0, 0, 0.3314], ["Nb", "2a", 0, 0, 0.6641], ["O", "4c", 0.1899, 0.1899, 0.4991], ["O", "4c", 0.1993, 0.1993, 0.1736], ["O", "4c", 0.2085, 0.2085, 0.8244]], "relaxed_in": "r²SCAN", "starting_structure": "a calculated one from the Alexandria database"}, "ground_state": {"method": "r²SCAN", "program": "dft", "energy_above_hull_meV_per_atom": 86, "magnetic_order": "antiferromagnetic"}, "notes_on_the_results": {"notes": ["Every transition is moved up by 1.19 eV, which makes the least direct gap 1.57 eV, as in HSE06. That is also its band gap.", "The transition across r²SCAN's least direct gap is weak: its Kane energy 2|p|²/m is 0.03 eV, as a mean over polarisations (0.03 across c and 0.05 along c). That is summed over the 2 transitions within about 0.03 eV of the lowest. No transition at that point up to 3.0 eV higher has a mean Kane energy of 1 eV. But absorption is strong just above that gap, so the transition across the least direct gap doesn't describe the edge.", "Up to 9 eV, the mean ε₂, smoothed by 0.1 eV, has 5 peaks, of which the lowest in energy and the most prominent are 3.2 at 1.7 eV, 9.1 at 2.4 eV, 9.1 at 3.7 eV and 6.4 at 6.4 eV.", "Light of 589 nm lies above the direct gap, so the index there is the real part of a complex one, which we haven't tested and which can change fast with the wavelength. The mean index doesn't rise from 656 nm to 486, where it is 3.08 and 1.85, so it has no Abbe number.", "Sunlight (AM1.5G) offers 26.6 mA/cm² above the band gap of 1.57 eV, of which a film 500 nm thick on a mirror, with no reflection at its front, absorbs 26.3. With only the radiative loss of a perfect absorber with that gap, a film's efficiency would be 30.8%. That is as uncertain as the absorption near the edge.", "The shift exceeds the gap that it corrects, so the strength of the absorption near the edge is uncertain. Where that absorption is strong, the index is uncertain too, even at long wavelengths. In a magnet one shift for all transitions is crude, and those within an ion's own shell, which colour many such crystals, are missing. If p, d or f levels of Ir form a band edge, spin–orbit coupling mixes them, which can brighten a weak or forbidden transition, though not one that parity forbids.", "HSE06 can hold up moments and open a false gap in a compound of a 4d or 5d metal that is really a metal, as many ruthenates and molybdates are.", "The remaining notes are on the crystal's structure and ground state.", "The ground state's band edges weren't searched for again with spin–orbit coupling, so its gap with that may be too wide.", "Without a U, the gap in r²SCAN of a compound with moments on an open d shell can be several times too narrow.", "By the formula's charges, its Ir has four 5d electrons, and in an octahedron spin–orbit coupling usually leaves such an ion with no moment (J = 0). So the real crystal may well have no moments on Ir, and no order of them. In our tests K₂OsBr₆ and Ba₂YIrO₆ kept their moments even with the coupling, though both are really non-magnetic (Warzanowski et al., doi:10.1103/PhysRevB.108.125120, 2023; and Hammerath et al., arXiv:1707.06027, 2017)."]}, "run_times": {"this_property": ["HSE06 single point with band energies (36 atoms, 32 k-points, bands at 5 k-points, spin-polarised): 84 s on 32 vCPUs (AMD EPYC).", "r²SCAN single point with independent-particle optics (36 atoms, 100 k-points, 50-point k-mesh for the optics, 285 bands, k·p interpolation between the k-points, spin-polarised): 98 s on 16 vCPUs (AMD EPYC).", "r²SCAN single point with independent-particle optics (36 atoms, 100 k-points, 1 k-point for the optics, 81 empty bands, spin-polarised): 52 s on 16 vCPUs (AMD EPYC).", "Together these used 85 vCPU-minutes."]}}